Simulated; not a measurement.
{"film": "amorphous In–Ga–Zn oxide (In:Ga:Zn = 2:1:2)", "defect": "one added H", "method": "Plane-wave PAW DFT in VASP 6.6.1, with the potentials In_d, Ga_d_GW, Zn, O and H, at 450 eV, in a periodic amorphous cell of about 72 metal atoms, made self-consistent at the one k-point (¼, ¼, ¼). Each run begins with a rough one in PBEsol, which in a charged cell gives a BRMIX warning, as it starts from neutral atoms. Every run is a single point at a structure that r²SCAN relaxed in our DFT code, in a cell that a learned potential had quenched. A defect's structure is a minimum from a search about one site. It needn't be the lowest there, nor its charge the stable one. The cell has one defect for about 100 O, and a uniform background cancels any charge. Its O are matched to the perfect film's by the least movement, which also names any vacant site, and a distance from the defect is from the nearest of that site and its H. r²SCAN and LAK are meta-GGAs, and HSE06 is a screened hybrid. A shift is a core electron's binding energy, as XPS sees it, less its element's mean in the perfect cell. An initial-state shift has no hole, and is that of the depth of r²SCAN's 1s level, for the metals too. A shift with the hole comes from the cost in total energy of taking an electron from one atom's O 1s, In 3d, Ga 2p or Zn 2p shell and out of the cell, while the valence electrons relax, without spin, and the atoms and the other core electrons are held. That cost less the 1s level's depth is set against its mean over eight O, or two atoms of that metal, drawn at random from the perfect cell, and the difference is added to the initial-state shift. A defect's cell is aligned with the perfect one on the levels of the half of the atoms that lie furthest from the defect. The atoms described are any hydroxyl's O, the nearest metal to any H on metal and, where electrons are trapped, the nearby metal or pair of metals whose spheres gain most s electrons in r²SCAN. Beside an H, those must also match the metals that hold the electrons in our DFT code. If that leaves no O or no metal, the most changed one is added, which is that within 4 Å whose 1s level the defect moves most, up or down. In, Ga and Zn count as bonded to O within 2.65, 2.35 and 2.5 Å, and to H within 2.45, 2.2 and 2.25, and H to O within 1.3.", "film's_making": "The film is modelled by 7 cubic, periodic and stoichiometric cells of 161 atoms, with no surface and no hydrogen of their own. A learned potential cooled each from a melt, at 10 K/ps from 1,900 to 700 K, at no pressure. 1 more of this film's cells was dropped for beginning to crystallise. r²SCAN relaxed the cells to zero pressure, though a cube keeps a shear stress of about 1 GPa, and aged them: it put a vacancy (neutral, and +2) or a proton at each O, or a hydride beside each metal atom, relaxed, undid that and relaxed again, and kept any form that was over 0.04 eV lower with no O–O or metal–metal bond. A wider search can still find lower ones. A sputtered or ALD film isn't made so, and its structure may differ.", "known_errors": "An initial-state shift can have the wrong sign beside a defect: in our first 450 or so defects, r²SCAN's hole added 0.4 to 1.0 eV at a hydroxyl, and took 0.3 to 1.0 eV from a metal with trapped electrons, 0.2 ± 0.1 from a hydride's metal and 0.1 ± 0.2 from an O beside a vacancy. Beside a charged defect that was alone, with no free carriers, the shifts would be roughly 0.2 eV higher for each positive charge and lower for each negative one, which can be 100% of them, and that isn't added. The few drawn atoms leave the zero of the shifts with a hole unsure by about 0.04 eV, or 8% of a shift of 0.5 eV. In five defects' cells, a cutoff of 600 eV or four k-points moved r²SCAN's shifts by at most 0.01 eV, or 2% of their mean size. Between gases, such shifts were within about 5% of those of PySCF with all electrons, though each metal had only two or three gases. No larger cell was tried, and no second code has repeated a film.", "lab_check": "Against hydroxyls' measured O 1s shifts in eight crystalline hydroxides and oxyhydroxides, r²SCAN's were 14% (0.16 eV) off on average, mostly too small, which passes our bar of 25%. LAK's and HSE06's were 12% off. In amorphous InGaZnO₄, ZnGa₂O₄ and ZnAl₂O₄, seven separations of O 1s from a metal's line, less the same in that metal's own oxide, were 92% (0.23 eV) off in r²SCAN, which misses that bar, though the sources themselves scatter by 0.1 to 0.3 eV. The shifts of metal–metal bonds in GaSe and InSe had the right sign and were 33% too small, but are too few for a test. No shift at a vacancy or a hydride was checked.", "series": "XPS shifts: added H atoms in amorphous In–Ga–Zn oxide (In:Ga:Zn = 2:1:2)", "cell": {"name": "cell 3, site 115", "atoms_with_no_defect": "In28 Ga14 Zn28 O91", "side_Å": 12.62, "film's_density_g/cm³": 6.03}, "charge": "+1", "hydrogen_is": "a hydroxyl", "atoms_within_4_Å_of_the_defect_or_described_below,_by_their_numbers_in_this_cell,_xyz_in_Å": "H 161: 0.00 0.00 0.00; O 120: 0.42 0.40 -0.78; In 2: 0.47 2.53 -0.38; In 17: -1.29 0.29 -2.32; O 105: -1.37 -1.68 -1.55; Zn 59: 2.52 -1.07 -0.06; O 156: -1.22 0.00 2.47; Zn 66: -0.18 -1.57 2.26; O 144: 1.82 -1.16 1.82; O 76: 1.34 2.05 1.54; Zn 51: -0.36 1.76 2.45; O 112: -1.30 2.79 0.86; O 139: -2.92 1.00 -1.03; O 133: -0.29 -3.19 1.11; Zn 50: 2.70 0.57 1.96; In 1: 0.06 -3.27 -0.95; O 115: -0.91 2.52 -2.19; O 121: 2.13 -2.92 -0.45; O 79: 3.18 -0.64 -1.89; O 101: 0.16 -0.21 -3.77; In 18: -3.22 1.79 0.85; O 148: 2.73 2.70 -1.10", "atoms": [{"line": "O 1s of atom 120", "is": "a hydroxyl's O", "neighbours_(and_how_many_O_each_metal_has)": "In at 2.16 Å (6 O), In at 2.31 Å (6 O); H at 0.969 Å", "from_the_defect_Å": 0.97, "in_the_perfect_film": "Zn at 1.95 Å (4 O), In at 2.09 Å (6 O), In at 2.20 Å (6 O)", "moved_from_there_Å": 0.25, "initial-state_shift_in_r²SCAN_eV": 0.66, "of_which_the_change_from_the_perfect_film_eV": 1.29, "shift_with_the_hole_eV": {"r²SCAN": 1.28, "LAK": 1.45, "HSE06": 1.32}}, {"line": "In 3d of atom 2", "is": "the most changed metal within 4 Å", "neighbours": "O at 2.16, 2.16, 2.16, 2.18, 2.27 and 2.38 Å; nearest metal Ga at 2.97 Å", "from_the_defect_Å": 2.6, "in_the_perfect_film": "O at 2.09, 2.17, 2.20, 2.22, 2.28 and 2.40 Å; nearest metal Ga at 3.00 Å", "moved_from_there_Å": 0.12, "initial-state_shift_in_r²SCAN_eV": 0.22, "of_which_the_change_from_the_perfect_film_eV": 0.29, "shift_with_the_hole_eV": {"r²SCAN": 0.24, "LAK": 0.25, "HSE06": 0.25}}], "other_atoms_within_4_Å": {"columns": "the atom (and its neighbours), its distance from the defect in Å, its initial-state shift in r²SCAN, and the change in that from the perfect film, in eV", "rows": ["In 17 (6 O) 2.67 -0.39 0.12", "O 105 (In2Ga) 2.67 -0.46 0.05", "Zn 59 (4 O) 2.74 0.17 0.06", "O 156 (Zn3) 2.75 -0.30 0.08", "Zn 66 (4 O) 2.76 -0.40 0.06", "O 144 (InZn3) 2.82 -0.12 -0.03", "O 76 (InZn3) 2.89 0.09 0.09", "Zn 51 (4 O) 3.04 0.14 0.04", "O 112 (In3Zn) 3.20 0.21 0.10", "O 139 (In3Zn) 3.25 0.00 0.08", "O 133 (In2Zn) 3.39 -0.42 -0.04", "Zn 50 (4 O) 3.39 0.15 0.08", "In 1 (6 O) 3.41 -0.24 0.15", "O 115 (In3Ga) 3.46 0.13 0.15", "O 121 (InZn2, was In2Zn2) 3.64 -0.57 -0.36", "O 79 (In3Zn) 3.76 0.44 0.28", "O 101 (In3) 3.78 -0.16 0.00", "In 18 (5 O) 3.78 0.08 0.08", "O 148 (In2GaZn) 4.00 0.66 0.20"]}, "initial-state_shifts_in_r²SCAN_of_the_cell's_90_O_other_than_a_hydroxyl's": {"mean_change_from_the_perfect_film_of_the_12_within_4_Å_eV": 0.05, "greatest_eV": {"here": 0.66, "at_the_same_sites_in_the_perfect_film": 0.59}, "number_over_+0.8_eV": {"here": 0, "at_the_same_sites_in_the_perfect_film": 0}}, "rough_addition_to_the_shifts_beside_the_defect_if_it_were_alone,_with_no_background_or_free_carriers,_as_a_point_charge_in_the_film's_calculated_static_permittivity_eV": 0.2, "mean_seconds_for_one_hole_on_16_vCPUs,_with_the_last_two_starting_from_r²SCAN's_orbitals": {"the start in PBEsol": 222, "r²SCAN": 338, "LAK": 479, "HSE06": 2361}, "run_times": ["r²SCAN ground state, with core levels and field gradients, in VASP, 2 runs (161 to 162 atoms): 563 to 564 s each on 16 vCPUs (AMD EPYC, Intel Xeon).", "single points with a core hole in r²SCAN, then LAK, then HSE06, in VASP, 2 runs (162 atoms): 3,272 to 3,530 s each on 16 vCPUs (AMD EPYC, Intel Xeon).", "LAK ground state, with core levels and field gradients, in VASP (162 atoms): 686 s on 16 vCPUs (AMD EPYC).", "HSE06 ground state, with core levels and field gradients, in VASP (162 atoms): 2,477 s on 16 vCPUs (Intel Xeon)."]}